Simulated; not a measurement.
{"formula": "CoRu5Ga6", "space_group": "Immm", "property": "electric field gradients and quadrupole couplings", "method": {"name": "r²SCAN", "program": "dft", "known_error": "In our tests on 74 crystals, none a known magnet or with a U, 83 quadrupole couplings lay typically 10% from the measured ones, but small ones can be far off, and in four salts with nearly degenerate d orbitals Fe's Mössbauer splittings were mostly 1.6 to 3 times too large."}, "notes": ["The gradients are for atoms at rest. Vzz is the tensor's principal value of largest size. A coupling is the size of eQVzz/h, for the isotope's tabulated quadrupole moment Q (Stone, IAEA, INDC(NDS)-0833, 2021). A site's number counts its element's sites in the structure's order.", "The gradients are those of the magnetic state, whose order, uneven filling of the orbitals or slight distortion can give a site a gradient or an asymmetry that the structure's symmetry forbids. Where it makes a site's atoms differ, the largest is given. An NQR line leaves out the hyperfine field of that order, which would split it.", "The remaining notes are on the crystal's structure and ground state.", "r²SCAN puts the magnetic metals Cr, Fe and Co too low in energy beside many of their compounds, so one that has been made can seem unstable, most of all where that element is among its competing phases.", "r²SCAN can give a metal moments that are too large, or that the real one lacks, and can choose the wrong order."], "caution": "Some of these results are doubtful; see the notes after them.", "structure": {"cell": {"a": 4.206, "b": 5.996, "c": 12.635}, "sites": [["Co", "2a", 0, 0, 0], ["Ru", "2d", 0.5, 0, 0.5], ["Ru", "4i", 0, 0, 0.3329], ["Ru", "4j", 0.5, 0, 0.1609], ["Ga", "4h", 0, 0.2492, 0.5], ["Ga", "8l", 0, 0.2498, 0.1666]], "relaxed_in": "r²SCAN", "starting_structure": "a calculated one from the Alexandria database"}, "values": {"sites": {"Co": {"Vzz_1e21_V_per_m2": 0.98, "asymmetry": 0.69, "isotope": "59Co", "quadrupole_coupling_size_MHz": 9.91, "highest_NQR_line_MHz": 2.02}, "Ru1": {"Vzz_1e21_V_per_m2": 3.85, "asymmetry": 0.03, "isotope": "101Ru", "quadrupole_coupling_size_MHz": 42.8, "highest_NQR_line_MHz": 12.8}, "Ru2": {"Vzz_1e21_V_per_m2": -0.75, "asymmetry": 0.86, "isotope": "101Ru", "quadrupole_coupling_size_MHz": 8.34, "highest_NQR_line_MHz": 2.26}, "Ru3": {"Vzz_1e21_V_per_m2": -2.02, "asymmetry": 0.02, "isotope": "101Ru", "quadrupole_coupling_size_MHz": 22.4, "highest_NQR_line_MHz": 6.73}, "Ga1": {"Vzz_1e21_V_per_m2": 2.71, "asymmetry": 0.6, "Vzz_axis": "along a", "isotope": "69Ga", "quadrupole_coupling_size_MHz": 11.2, "highest_NQR_line_MHz": 5.92}, "Ga2": {"Vzz_1e21_V_per_m2": 2.4, "asymmetry": 0.04, "Vzz_axis": "along its bonds to Co and Ru", "isotope": "69Ga", "quadrupole_coupling_size_MHz": 9.94, "highest_NQR_line_MHz": 4.97}}}, "ground_state": {"method": "r²SCAN", "program": "dft", "energy_above_hull_meV_per_atom": 25, "magnetic_order": "antiferromagnetic"}, "notes_on_the_results": {"notes": ["By Löwdin's projections, Ga1's p orbital along the axis of Vzz holds 0.73 electrons, and the two across it 0.74 each on average; Ga2's p orbital along the axis of Vzz holds 0.72 electrons, and the two across it 0.73 each on average. These counts move charge from anions to cations, so they compare only between sites with like neighbours, and to about 0.03 electron. In our tests an imbalance of under 0.2 electron followed the gradient poorly.", "At Co, Ru1, Ru2 and Ru3, a coarser mesh of k-points may change the gradient by up to a quarter, or by 0.04 × 10²¹ V/m² where it is small.", "Where the asymmetry is near 1, Vzz's sign and axis say little."]}, "run_times": {"this_property": ["r²SCAN single point with electric field gradients, 2 runs (24 atoms, spin-polarised): 76 s (288 k-points) and 3.4 min (600 k-points) on 16 vCPUs (AMD EPYC).", "r²SCAN single point (24 atoms, 288 k-points, spin-polarised): 1.9 min on 16 vCPUs (AMD EPYC).", "Together these used 1.7 vCPU-hours."]}}